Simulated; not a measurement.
{"material": "amorphous Si₉₀B₁₀ oxynitride with 57% N", "nominal_atomic_percent": {"B": 3.97, "N": 34.36, "O": 25.92, "Si": 35.75}, "how_its_cells_were_made": "The learned potential PET-MAD-S 1.6 cooled 6 melts of about 99 atoms (starting temperature 4000 to 4300 K) at 110 to 120 K/ps, with its pressure corrected to DFT's, to 45% of their starting temperature, and then to 300 K in a few ps. VASP, in r²SCAN+rVV10 without spin, then relaxed each glass's atoms and volume at 0 K. Springs kept the hot anions from pairing. So fast a quench leaves more disorder than a real glass has, and the composition may really crystallise or unmix.", "cell": "Number 2 of 6. One cell's values scatter about the glass's.", "atoms_in_the_cell": {"B": 4, "N": 34, "O": 27, "Si": 36}, "structure": {"method": "A learned potential's quench, last relaxed in r²SCAN+rVV10 by our DFT code.", "cubic_cell_side_angstrom": 10.432, "positions_angstrom": {"B": [[7.82, 8.75, 4.67], [4.7, 7.79, 5.56], [0.3, 1.89, 5.83], [4.49, 8.43, 10.03]], "N": [[4.74, 8.13, 6.96], [5.06, 2.72, 8.33], [8.3, 7.38, 4.56], [3.23, 8.65, 9.34], [9.24, 3.81, 0.03], [3.83, 1.15, 0.21], [2.18, 9.11, 6.57], [9.09, 0.85, 9.94], [4.79, 5.49, 8.03], [0.1, 8.47, 10.37], [1.05, 10.17, 8.91], [7.62, 1.11, 7.54], [7.2, 3.82, 8.78], [8.39, 9.15, 8.78], [3.83, 0.46, 7.69], [7.26, 6.83, 7.32], [6.05, 0.49, 9.67], [7.67, 2.54, 3.75], [10.4, 3.12, 3.48], [8.84, 6.56, 9.69], [7.88, 8.77, 0.99], [9.93, 8.49, 2.6], [1.44, 1.21, 6.42], [0.96, 2.15, 0.86], [1.92, 9.85, 1.25], [2.52, 1.89, 2.73], [0.26, 3.28, 6.06], [5.67, 7.73, 9.53], [3.65, 0.36, 4.85], [0.19, 5.0, 8.2], [9.69, 7.15, 7.0], [4.88, 9.02, 0.9], [9.52, 1.22, 5.22], [5.83, 4.66, 0.23]], "O": [[2.54, 3.88, 7.57], [8.83, 6.42, 1.75], [6.65, 3.18, 6.2], [9.91, 9.97, 6.96], [7.12, 2.75, 1.21], [6.29, 4.73, 4.22], [4.37, 5.41, 2.89], [1.8, 7.26, 2.11], [7.54, 9.46, 3.55], [0.82, 5.73, 0.23], [0.89, 5.56, 5.63], [10.18, 5.66, 3.63], [0.45, 2.46, 8.71], [2.28, 6.48, 7.44], [1.55, 9.3, 3.89], [1.88, 4.52, 2.24], [3.52, 2.66, 5.38], [9.16, 0.71, 2.46], [3.74, 8.12, 4.66], [5.06, 2.49, 3.26], [3.8, 5.24, 5.52], [5.62, 6.93, 5.02], [6.13, 0.63, 2.04], [8.58, 4.84, 5.43], [3.49, 5.91, 0.63], [6.06, 6.79, 1.66], [7.69, 9.46, 5.83]], "Si": [[9.18, 7.58, 0.63], [9.87, 9.8, 9.46], [4.93, 5.57, 4.4], [8.55, 7.5, 8.29], [3.34, 5.25, 7.1], [1.73, 9.15, 10.1], [3.17, 1.3, 6.26], [9.32, 6.93, 3.22], [2.35, 1.1, 1.18], [3.72, 1.84, 3.94], [2.75, 9.36, 4.93], [0.69, 6.21, 7.1], [6.32, 8.07, 0.72], [0.9, 3.58, 7.63], [1.04, 10.2, 7.22], [7.47, 3.84, 0.05], [6.49, 2.14, 2.56], [1.99, 5.85, 1.33], [8.6, 9.6, 2.34], [7.33, 3.76, 4.9], [5.66, 7.02, 7.95], [9.97, 5.23, 9.75], [3.51, 9.13, 7.66], [7.64, 0.27, 9.06], [10.41, 4.46, 4.78], [5.49, 4.27, 9.01], [1.25, 3.02, 2.35], [8.6, 0.29, 6.33], [4.94, 5.64, 1.36], [6.74, 2.58, 7.69], [10.1, 2.29, 10.14], [8.38, 6.51, 6.04], [4.57, 1.26, 9.02], [5.23, 0.23, 0.74], [1.21, 8.76, 2.41], [9.24, 1.85, 3.66]]}}, "density": {"method": "The volume that VASP's r²SCAN+rVV10 gave after the learned potential's quench.", "known_error": "It was 4% from the measured density (root mean square) in 45 oxide glasses and dense films.", "g_per_cm3": 2.87}, "thermal_conductivity": {"method": "Calculated by the harmonic theory of Allen and Feldman, in r²SCAN+rVV10 without spin, by our plane-wave PAW DFT code. That relaxed the cell's atoms again at its volume, to 0.003 eV/Å, and found its force constants by perturbation theory, at 500 eV and Γ. They were interpolated to 4×4×4 wavevectors, with the long-ranged forces of the Born charges. A mode's diffusivity sums its couplings to the others by the heat flux, and we gave that sum's delta function a Gaussian's standard deviation of 1.8 meV, which is four spacings of the lower half of the modes. The modes have Bose–Einstein statistics, and the structure is frozen at every temperature. Anharmonicity, the long free paths of sound waves, any electrons' heat and a film's interfaces are left out.", "known_error": "It usually reads low, and it failed its check on films. For about 55 bulk oxide glasses at room temperature, it gave a median 0.8 of the measured value, and 0.65 to 1.1 for eight in ten. About a quarter of those were measured as diffusivities, which we multiplied by our own heat capacities. For 19 oxide and nitride films the median was 0.8 too, but that range was 0.5 to 1.6, and it predicted the changes between one laboratory's films no better than assuming none. In–Zn and In–Ga–Zn oxides read 0.45 to 0.75, and no oxide of Hf or Zr could be checked. Other temperatures are nearly unchecked, and the cold values can be much lower still, as Si₃N₄'s was at 100 K.", "cautions": ["Some of these results are doubtful; see the notes after them."], "at_300_k_w_per_m_k": 1.29, "along_x_y_and_z_at_300_k_w_per_m_k": [1.24, 1.22, 1.4], "by_temperature_w_per_m_k": {"100 K": 0.492, "150 K": 0.777, "200 K": 0.996, "250 K": 1.16, "300 K": 1.29, "400 K": 1.46, "500 K": 1.57, "600 K": 1.64}, "notes_on_the_results": {"cautions": ["In this cell, halving or doubling the Gaussian changes the value at 100 K by 11%."]}}, "dielectric_response": {"method": "Perturbation theory in r²SCAN+rVV10 by our DFT code, on a shifted 2×2×2 mesh, with the ions' part from the harmonic modes at Γ. One soft mode can dominate that part in a cell.", "known_error": "These weren't themselves checked against measurements. In 356 oxide cells both constants were a median 2% above those of a method in VASP, whose static constant erred by about 25% against measured oxides. That one was 1.6 to 1.8 times too high for five of nine films with much La or Zr, and only 0.4 to 0.6 of the four highest measured constants, those of Nb₂O₅, SrTa₂O₆, LaLuO₃ and a bismuth borate.", "electronic_dielectric_constant": 3.32, "static_dielectric_constant": 6.83, "mean_born_charges_e": {"B": 2.06, "N": -2.24, "O": -1.88, "Si": 3.29}}, "run_times": ["r²SCAN+rVV10 relaxation, perturbation theory with a field and Allen–Feldman sums in our DFT code (101 atoms): 353 s on 16 vCPUs (AMD EPYC)."]}